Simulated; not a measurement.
{"formula": "Ni5ZnS", "space_group": "P4/mmm", "property": "relaxed structure and formation energy", "method": {"name": "r²SCAN", "program": "dft", "known_error": "On alloys and other crystals with few anions or none in our tests, it missed measured formation enthalpies by 0.05 eV per atom and volumes by 1.5% on average. Its competing phases and elements may have used any of our builds. Put on one zero, their energies agreed within 0.13 meV per atom in nine of ten, but about one magnetic run in fifty ended in another state."}, "notes": ["A learned potential took the relaxation's first steps, and DFT finished it. No distortion of lower symmetry was looked for, except any that an order of spins or orbitals brings, so the crystal may be unstable against one.", "The hull is built from a list of measured and predicted phases of these elements, in the same method. Most of those were relaxed by a learned potential and then loosely by DFT, which in a few left the potential's cell as it was.", "In our tests the cohesive energies of 22 transition metals missed by 0.4 eV per atom on average, and a compound carries its elements' errors in proportion.", "The states at the Fermi level are averaged over about 0.1 eV.", "A label such as Ni1 counts that element's sites, in the structure's order.", "Our list of phases has no other structure of this formula, so none was compared."], "structure": {"cell": {"a": 3.556, "c": 6.216}, "sites": [["Ni", "1a", 0, 0, 0], ["Ni", "4i", 0, 0.5, 0.2876], ["Zn", "1c", 0.5, 0.5, 0], ["S", "1b", 0, 0, 0.5]], "relaxed_in": "r²SCAN", "before_relaxation": {"source": "a calculated one from the Alexandria database", "space_group": "P4/mmm", "cell": {"a": 3.598, "c": 6.28}, "sites": [["Ni", "1a", 0, 0, 0], ["Ni", "4i", 0, 0.5, 0.2899], ["Zn", "1c", 0.5, 0.5, 0], ["S", "1b", 0, 0, 0.5]]}}, "values": {"formation_energy_eV_per_atom": -0.222, "energy_above_hull_meV_per_atom": 59, "cohesive_energy_eV_per_atom": 4.18, "band_gap_eV": 0.0, "states_at_fermi_level_per_eV_per_atom": 0.26, "unenhanced_sommerfeld_coefficient_mJ_per_K2_per_mol_of_atoms": 0.6, "density_g_per_cm3": 8.26, "volume_Å3_per_atom": 11.23, "magnetic_order": "none", "dimensions_of_bonding": 3, "is_polar": false, "nearest_neighbours_Å": {"Ni–S": 2.21, "Ni–Zn": 2.51}, "neighbours": {"Ni1": "4 Zn at 2.51 Å and 8 Ni at 2.52 Å [cuboctahedron]", "Ni2": "2 S at 2.21 Å (107° apart), 7 Ni (4 at 2.51, 2 at 2.52 and 1 at 2.64 Å) and 2 Zn at 2.52 Å", "Zn": "12 Ni (4 at 2.51 and 8 at 2.52 Å) [cuboctahedron]", "S": "8 Ni at 2.21 Å [SNi₈ cube]"}, "shortest_distances_of_other_pairs_Å": {"Zn–Zn": 3.56}, "lowest_mixture_of_other_formulas": [{"formula": "Ni", "share_of_atoms": 0.714}, {"formula": "ZnS", "space_group": "F-43m", "share_of_atoms": 0.286, "formation_energy_eV_per_atom": -0.982, "structure_is_from": "the Materials Project"}], "energy_above_that_mixture_meV_per_atom": 59}, "notes_on_the_results": {"notes": ["The formation energy is relative to ferromagnetic fcc Ni, hcp Zn and orthorhombic S₈.", "The relaxed crystal is itself among the listed phases, one from Alexandria.", "No lower state came from starting with parallel spins.", "Its electrons could fill whole bands, but these overlap the next by at least 0.74 eV."]}, "run_times": {"relaxation_and_ground_state": ["The learned potential PET-OMat, first guess at the structure, which DFT may not use (7 atoms): 11 s on 4 vCPUs (AMD EPYC).", "r²SCAN single point, 5 runs (7 atoms): from 6 s (384 k-points, light settings) to 12 s (1,152 k-points) on 4 vCPUs (AMD EPYC), summing to 46 s.", "r²SCAN relaxation (7 atoms, 486 k-points, 6 steps): 12 s on 4 vCPUs (AMD EPYC).", "r²SCAN single point with band energies, 3 runs (7 atoms, 576 k-points): from 6 s (bands at 18 k-points) to 23 s (bands at 260 k-points) on 4 vCPUs (AMD EPYC), summing to 35 s.", "r²SCAN single point with band energies (7 atoms, 576 k-points, bands at 794 k-points): 10 s on 16 vCPUs (AMD EPYC).", "Together these used 9.6 vCPU-minutes."]}}